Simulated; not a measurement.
{"formula": "Hf6Ni2N", "space_group": "C2/m", "property": "relaxed structure and formation energy", "method": {"name": "r²SCAN", "program": "dft", "known_error": "On alloys and other crystals with few anions or none in our tests, it missed measured formation enthalpies by 0.05 eV per atom and volumes by 1.5% on average. Its competing phases and elements may have used any of our builds. Put on one zero, their energies agreed within 0.13 meV per atom in nine of ten, but about one magnetic run in fifty ended in another state."}, "notes": ["A learned potential took the relaxation's first steps, and DFT finished it. No distortion of lower symmetry was looked for, except any that an order of spins or orbitals brings, so the crystal may be unstable against one.", "The values with spin–orbit coupling rest on a further run, with no atom moved. All the others leave it out.", "The hull is built from a list of measured and predicted phases of these elements, in the same method. Most of those were relaxed by a learned potential and then loosely by DFT, which in a few left the potential's cell as it was.", "In our tests the cohesive energies of 22 transition metals missed by 0.4 eV per atom on average, and a compound carries its elements' errors in proportion.", "The states at the Fermi level are averaged over about 0.1 eV.", "A label such as Hf1 counts that element's sites, in the structure's order.", "The formation energy is relative to hcp Hf, ferromagnetic fcc Ni and N₂ molecules.", "Our list of phases has no other structure of this formula, so none was compared."], "values": {"formation_energy_eV_per_atom": -0.697, "energy_above_hull_meV_per_atom": 15, "cohesive_energy_eV_per_atom": 6.5, "band_gap_eV": 0.0, "states_at_fermi_level_per_eV_per_atom": 0.69, "unenhanced_sommerfeld_coefficient_mJ_per_K2_per_mol_of_atoms": 1.62, "density_g_per_cm3": 12.88, "volume_Å3_per_atom": 17.22, "magnetic_order": "none", "formation_energy_with_spin_orbit_eV_per_atom": -0.701, "band_gap_with_spin_orbit_eV": 0.0, "states_at_fermi_level_with_spin_orbit_per_eV_per_atom": 0.69, "dimensions_of_bonding": 3, "is_polar": false, "nearest_neighbours_Å": {"Hf–N": 2.24, "Hf–Ni": 2.57}, "neighbours": {"Hf1": "1 N at 2.27 Å, 2 Ni at 2.63 Å and 11 Hf at 3.15 to 3.55 Å [1 more Ni at 3.37 Å]", "Hf2": "3 Ni (2 at 2.57 and 1 at 3.09 Å, the nearest two 79° apart) and 11 Hf at 3.13 to 3.55 Å", "Hf3": "2 N at 2.24 Å (94° apart), 3 Ni (2 at 2.64 and 1 at 2.97 Å) and 10 Hf at 3.06 to 3.34 Å", "Ni": "8 Hf (6 at 2.57 to 2.64 and 2 at 2.97 to 3.09 Å)", "N": "6 Hf (4 at 2.24 and 2 at 2.27 Å) [NHf₆ octahedron, angles 86 to 94°]"}, "shortest_distances_of_other_pairs_Å": {"Ni–Ni": 3.26}, "lowest_mixture_of_other_formulas": [{"formula": "Hf3NiN", "space_group": "Cmcm", "share_of_atoms": 0.556, "formation_energy_eV_per_atom": -1.08, "structure_is_from": "Alexandria"}, {"formula": "HfNi", "space_group": "Cmcm", "share_of_atoms": 0.222, "formation_energy_eV_per_atom": -0.5, "structure_is_from": "the Materials Project"}, {"formula": "Hf", "share_of_atoms": 0.222}], "energy_above_that_mixture_meV_per_atom": 15}, "structure": {"cell": {"a": 10.872, "b": 3.263, "c": 8.742, "beta": 92.04}, "sites": [["Hf", "4i", 0.0698, 0, 0.2472], ["Hf", "4i", 0.3628, 0, 0.4395], ["Hf", "4i", 0.3686, 0, 0.0577], ["Ni", "4i", 0.2399, 0, 0.7524], ["N", "2a", 0, 0, 0]], "relaxed_in": "r²SCAN", "before_relaxation": {"source": "a calculated one from the Alexandria database", "space_group": "C2/m", "cell": {"a": 10.896, "b": 3.271, "c": 8.788, "beta": 91.97}, "sites": [["Hf", "4i", 0.0691, 0, 0.2469], ["Hf", "4i", 0.3636, 0, 0.4409], ["Hf", "4i", 0.3687, 0, 0.0568], ["Ni", "4i", 0.2399, 0, 0.7523], ["N", "2a", 0, 0, 0]]}}, "notes_on_the_results": {"notes": ["The relaxed crystal is itself among the listed phases, one from Alexandria.", "No lower state came from starting with parallel or opposed spins."]}, "run_times": {"relaxation_and_ground_state": ["The learned potential PET-OMat, first guess at the structure, which DFT may not use (9 atoms): 7 s on 4 vCPUs (Intel Xeon).", "r²SCAN single point, 4 runs (9 atoms): from 20 s (240 k-points, light settings) to 31 s (80 k-points, spin-polarised) on 4 vCPUs (AMD EPYC), summing to 94 s.", "r²SCAN single point, 9 runs: from 14 s (9 atoms, 225 k-points, spin-polarised, light settings) to 47 s (18 atoms, 120 k-points, spin-polarised, light settings) on 16 vCPUs (AMD EPYC), summing to 3.5 min.", "r²SCAN relaxation (9 atoms, 288 k-points, 7 steps): 29 s on 16 vCPUs (Intel Xeon).", "r²SCAN single point with band energies (9 atoms, 288 k-points, bands at 389 k-points): 22 s on 16 vCPUs (AMD EPYC).", "r²SCAN single point with density of states (9 atoms, 144 k-points, 1,152-point k-mesh for the density of states): 19 s on 16 vCPUs (AMD EPYC).", "r²SCAN+SOC single point with density of states (9 atoms, 144 k-points, 1,152-point k-mesh for the density of states): 48 s on 16 vCPUs (AMD EPYC).", "Together these used 94 vCPU-minutes."]}}